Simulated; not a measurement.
{"formula": "TlAuBr3", "space_group": "Cmc2_1", "property": "Bader charges", "method": {"name": "r²SCAN+rVV10, with Bader's analysis of the density", "program": "our DFT code", "known_error": "In our tests on over 100 crystals, our DFT code's and VASP's mean charges of an element differed by 0.01 e in the median, and by about 0.3 e at most, in perchlorates, where our DFT code's match a calculation with all the electrons."}, "notes": ["Sites are numbered by element in the order of the structure's list, and are given only where an element's atoms differ by 0.05 e or more.", "A Bader charge is not an oxidation state: in a salt it's usually smaller, and in an alloy it also counts how the atoms share the space.", "Our own script averages the atoms' charges, and gives any maximum of the density on a bond between two like atoms of a non-metal or metalloid to those atoms.", "Electrons between the atoms, as in an electride, count as an atom's unless the density has a maximum there.", "The values leave out spin–orbit coupling."], "caution": "The crystal's structure or ground state is in some doubt; see the notes after the results.", "values": {"mean_charges_e": {"Tl": 0.73, "Au": 0.39, "Br": -0.37}, "charges_of_unlike_sites_e": {"Br1": -0.33, "Br2": -0.4, "Br3": -0.4}, "mean_basin_volumes_Å3": {"Tl": 32.9, "Au": 23.7, "Br": 33.3}}, "structure": {"cell": {"a": 5.257, "b": 16.751, "c": 7.148}, "sites": [["Tl", "4a", 0, 0.1136, 0], ["Au", "4a", 0, 0.376, -0.014], ["Br", "4a", 0, 0.1099, 0.4741], ["Br", "4a", 0, 0.2841, 0.7198], ["Br", "4a", 0, 0.4607, 0.2653]], "relaxed_in": "r²SCAN+rVV10", "starting_structure": "a calculated one from the Alexandria database"}, "ground_state": {"method": "r²SCAN+rVV10", "program": "our DFT code", "energy_above_hull_meV_per_atom": 28, "magnetic_order": "none"}, "notes_on_the_results": {"notes": ["The remaining notes are on the crystal's structure and ground state.", "The crystal's strongest bonds, judged by their lengths, formed layers before its relaxation, and now form a three-dimensional network.", "The crystal lies 28 meV per atom above another structure of this formula, one built by analogy with a form of KAuI₃, in space group P2_1/c.", "In our runs, under 1% of the halogen-rich crystals that began from a measured structure were metals without moments. So the real crystal may distort, split its valences or take moments, and have a gap, though HSE06 seldom opened one in such a metal's own structure."]}, "run_times": {"this_property": ["Our DFT code, r²SCAN+rVV10 single point with Bader charges (10 atoms, 320 k-points): 24 s on 16 vCPUs (Intel Xeon)."]}}